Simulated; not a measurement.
{"formula": "MnIr5", "space_group": "P2/m", "property": "phonon-limited electrical resistivity", "method": {"name": "Harmonic phonons and their coupling to each spin's electrons by linear response in PBEsol, without spin–orbit coupling, and then the Boltzmann equation with the spins held in the ground state's order, whose result our own script scales to the converged plasma energies", "program": "dft", "known_error": "It leaves out magnons and disorder of the spins, and in our tests it gave 0.24 to 0.79 times the measured resistivities of seven magnets that are ordered at 300 K, and Fe's current a polarisation of 21%, against 77% measured in a film (arXiv:2412.20531)."}, "notes": ["Its metals are perfectly ordered here, and a real alloy of them may not be. The resistivity is the ordered model's. Scattering by disorder is left out, and can far outweigh the phonons', so the disordered alloy's may be many times higher.", "The mesh of phonons stands for a supercell 13 Å wide.", "The resistivity that is given without an axis is the inverse of the conductivity's mean over directions, any mean free path is a mean too, and each plasma energy a root mean square.", "Magnons and disorder of the spins are left out. They add to the resistivity and mix the two spins' currents, the more so the nearer the ordering temperature is, which isn't calculated here. Spin–orbit coupling, which mixes the spins, is left out too, and may matter with Ir.", "A magnet's phonons are interpolated plainly, with no correction from the mesh for the Fermi surface, which can put λ a fifth or more off.", "These numbers are for spins that are held in order, which can itself make directions differ. If the real crystal orders only below 300 K, or not at all, then at 300 K its current isn't polarised, and any disordered moments may scatter more than the phonons do.", "It's in PBEsol since we don't run r²SCAN's linear response on magnets.", "The remaining notes are on the crystal's structure and ground state.", "r²SCAN can give a metal moments that are too large, or that the real one lacks, and can choose the wrong order."], "caution": "Some of these results are doubtful; see the notes after them.", "values": {"resistivity_300K_microohm_cm": 13, "resistivity_by_axis_300K_microohm_cm": {"a": 12, "b": 10, "c": 21}, "current_weighted_mean_free_path_300K_nm": 6.1, "size_of_the_currents_spin_polarisation_percent": 0, "carriers_by_spin": {"each": {"plasma_energy_eV": 4.3, "states_at_fermi_level_per_eV_per_atom": 0.39, "electron_phonon_coupling_lambda": 0.41, "transport_electron_phonon_coupling": 0.43}}}, "structure": {"cell": {"a": 4.681, "b": 2.719, "c": 6.628, "beta": 90.3}, "sites": [["Mn", "1a", 0, 0, 0], ["Ir", "1e", 0.5, 0.5, 0], ["Ir", "2m", 0.3358, 0, 0.6697], ["Ir", "2n", 0.1651, 0.5, 0.3309]], "relaxed_in": "r²SCAN", "starting_structure": "a calculated one from the Alexandria database"}, "ground_state": {"method": "r²SCAN", "program": "dft", "energy_above_hull_meV_per_atom": 18, "magnetic_order": "antiferromagnetic"}, "notes_on_the_results": {"notes": ["The values aren't for the structure given, but for the one to which it relaxes again in PBEsol, where its volume is 2.7% smaller. The moments within its atoms' spheres are 33% below the ground state's.", "The two spins conduct alike along every direction, so the current isn't polarised.", "Any mean free path isn't scaled to the converged plasma energies, and its convergence wasn't checked. With an eighth of the points on the mesh for the Fermi surface, the resistivity differs by up to 1%. For any spin that carries much of the current, the full mesh's density of states is within 3% of the converged one. The phonons' own mesh wasn't refined. The phonons were calculated directly at none of the wavevectors that would double the magnetic cell, so an instability there could be missed."]}, "run_times": {"this_property": ["PBEsol single point (12 atoms, 63 k-points, spin-polarised): 6 s on 4 vCPUs (AMD EPYC).", "PBEsol single point (12 atoms, 486 k-points, spin-polarised): 20 s on 16 vCPUs (Intel Xeon).", "PBEsol relaxation (12 atoms, 240 k-points, spin-polarised, 6 steps): 9 s on 16 vCPUs (AMD EPYC).", "PBEsol DFPT electron–phonon coupling with its ground state and Boltzmann resistivity (12 atoms, 405 k-points, 15-point q-mesh, 7,680-point fine k- and q-mesh, spin-polarised): 9.4 h on 60 vCPUs (Intel Xeon).", "Together these used 565 vCPU-hours."]}}